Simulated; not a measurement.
{"property": "capture of carriers at a defect's level", "host": "diamond", "formula": "C", "space_group": "Fd-3m", "defect": "Al on a site of C next to N on a site of C", "symbol": "Al_C–N_C", "level": "(+1/0)", "series": ["Capture at the levels of Al_C–N_C in diamond", "Capture at the (+1/0) level of Al_C in diamond, alone and with a neighbouring defect", "Capture at the (+1/0) level of N_C in diamond, alone and with a neighbouring defect"], "method": "Every value is calculated by DFT, and not measured, in our plane-wave PAW DFT code. Each is under its method's name: the screened hybrid HSE06; DD-r²SCAN, which is r²SCAN with a share of 1/ε∞ = 0.173 of unscreened exact exchange; the middle-range hybrid HISS; or plain r²SCAN, whose gap is too narrow. The cell has 216 sites, on r²SCAN's lattice, with a shifted 2×2×2 k-mesh and smooth cutoffs centred on 480 eV (HSE06 and HISS) and 510 eV (DD-r²SCAN and r²SCAN). Each charge's start came from a search of many sites, shapes and spins in r²SCAN and HSE06, on an earlier build. HSE06 relaxed those starts. To find two states that a downhill path joins, one charge's structure is then given the other charge and relaxed. Each method relaxed both states at those spins, and followed each along the line through the minima, with closed shells kept unpolarised. Lower electronic states were searched for at both minima's structures, and not at the other points. The points take a looser SCF tolerance than the default, which moved a test's energy by under 0.2 meV. Where the carrier leaves its orbital on the defect, the difference of the two curves is extended as a straight line. Levels have Kumagai and Oba's correction (Phys. Rev. B 89, 195205), and count from that method's own band edges. Cross-sections follow Alkauskas, Yan and Van de Walle (Phys. Rev. B 90, 075202), on each method's anharmonic curves. All take HSE06's electron–phonon coupling with the bands within 26 meV of the edge, uncorrected for the cell's charge, and a point charge's Sommerfeld factor at HSE06's harmonic mean mass. That analysis is by our own code. There is no spin–orbit coupling, dispersion term, vibrational entropy or narrowing of the gap by vibrations.", "lab_check": {"result": "This kind missed most of the marks that were set before it was compared with measurements. Only its levels passed. The figures are HSE06's, mostly for Si, Ge and GaN, and no gate oxide or silicon nitride was checked.", "levels": "Passed in HSE06 and DD-r²SCAN, and missed in the other two. 55 of 57 were found, and missed by 0.13 eV on average (10% of the gap), and by up to 0.67. DD-r²SCAN's missed by 0.13, HISS's by 0.18 and r²SCAN's by 0.28. Differences within a host missed by 0.14 eV, which is 90% of their mean size, though those over 0.2 eV had the right sign in 93% of pairs. The only three in oxides (Ga₂O₃ and ZnO) were all about 0.4 eV too shallow (34 to 71% of their depth). HSE06's gaps of GaN and AlN are 8% too narrow, and the other hybrids' 5 to 16% too wide. Oxides' gaps may be further off.", "relaxation_energies": "Missed. 20 were too large by 0.17 eV on average (53% of the measured mean), as an offset and not a factor, and the other hybrids' were larger still. In GaN about 0.07 eV of that comes from how the measured ones are defined. Changes within a host were good to 28%, and those over 0.1 eV had the right sign in 96% of pairs. Ten phonon energies were 37% too low, largely as they leave out the ions beyond the cell.", "light": "Missed. All 16 energies were too low, by 0.45 eV on average (17%; DD-r²SCAN's missed by 12% and HISS's by 11%) and by up to 1.3 in ZnO, though changes over 0.2 eV within a host all had the right sign. Ten widths in GaN were within 11% on average, but their order was unreliable.", "cross_sections": "Missed badly. 30 of 44 got a value. The 16 that release under three times their relaxation energy were off by a median factor of 10, and by up to 10⁵. The other 14 were off by a median factor of about 6,000, and by up to 10¹⁰ or more, nearly all too low, as were all 7 at attractive centres.", "barriers": "Missed. The cross-sections' own had a value for only 11, which missed by 0.02 eV on average, or as much as their size. Of the 16 classical barriers on the curves, 8 were under 0.1 eV, and the rest were 0.12 to 2.3 eV. So a high barrier or a small cross-section here doesn't show that the real capture is slow."}, "known_error": "A random sample, of 69 levels of 25 defects, was repeated in HSE06 in a cell about twice as large, at one k-point. In gaps over 2 eV the levels moved by 0.3% of the gap on average, the relaxation energies by 1.5% of their mean and the barriers by 5% of theirs. In narrower gaps those were 1.3%, 7% and 27%, the last mostly in a few cases. Cross-sections typically moved under twofold, but at worst by over 10⁵ (in Ge). By the later, fuller set of those repeats, about one in nine distances between the minima, and one in seven Huang–Rhys factors, moved by 10% or more. Searching 26 crossings in all coordinates changed their barriers by about 20% of their mean, and lowered 5 by over 0.1 eV. In a small cell, VASP's HSE06 repeated 172 sums of the two relaxation energies to 0.3% of their mean in the wider gaps, and to 0.5% in the narrower. In one more it ended in another electronic state, and was 55% higher. A barrier that rests on an extended curve is rough. Searching 61 defects again, with three times the random moves, found a lower state at 7 of their 183 stable charges (4%).", "definitions": "Q is the mass-weighted distance along the straight line from the higher charge's minimum (x = 0) to the lower's (x = 1). A charge's relaxation energy is its energy at the other's structure above its own minimum. Its phonon energy is from the cell's curvature along Q about that minimum, and its Huang–Rhys factor counts the phonons in its relaxation. A barrier on the curves is the least classical energy at which the two states meet, with the carrier at its band's edge. Tunnelling or a crossing off the line can make a real activation energy far lower, and a repulsive centre's field adds to it. Marcus's is (released − λ)²/4λ, for the mean relaxation energy λ, where the two are within twofold. A capture is inverted if it releases more than the final charge's relaxation energy. Light's energies are vertical ones, between the level and that band's edge. They're given where they lie in the gap and both charges keep the carrier on the defect, and don't show that it glows. A width is at half height, for a Gaussian. It takes one vibration along the line for all those in the cell, and so is narrower than they would give wherever soft and stiff ones both take part. A cross-section is for direct capture by many phonons alone, into one final structure, and is the coefficient over √(3kT/m), with the density-of-states mass. It leaves out capture through excited or hydrogen-like states, other vibrations, Auger capture and light, so a real one can be far larger. The carrier is taken to be in its band, though many oxides trap holes by themselves. A host's atom between the sites, with an empty site beside it, has sometimes just swung aside by about 1 Å, with its bonds whole. A small v is a vacancy.", "notes_with_values_in_HSE06_unless_they_name_another_method": ["Some of these results are doubtful; see the notes after them."], "band_gap_eV": {"HSE06": 5.3, "DD-r²SCAN": 5.59, "HISS": 6.02, "r²SCAN": 4.36}, "level_above_valence_band_eV": {"HSE06": 0.04, "DD-r²SCAN": 0.16, "HISS": 0.17, "r²SCAN": -0.16}, "distance_between_the_minima_u½Å": {"HSE06": 0.36, "DD-r²SCAN": 0.36, "HISS": 0.41, "r²SCAN": 0.19}, "longest_move_of_an_atom_Å": {"HSE06": 0.05, "DD-r²SCAN": 0.05, "HISS": 0.07, "r²SCAN": 0.02}, "states": [{"charge": 1, "net_spin_μB": 1, "structure_in_HSE06": "One N lies on a 4-fold site of C, with 3 C at 1.51 Å and 1 Al at 1.75 Å. One Al lies on a 4-fold site of C, with 1 N at 1.75 Å and 3 C at 1.77 to 1.83 Å. Those two atoms are 1.75 Å apart.", "relaxation_energy_eV": {"HSE06": 0.17, "DD-r²SCAN": 0.18, "HISS": 0.25, "r²SCAN": 0.05}, "phonon_energy_meV": {"HSE06": 106, "DD-r²SCAN": 107, "HISS": 111, "r²SCAN": 116}, "Huang_Rhys_factor": {"HSE06": 1.6, "DD-r²SCAN": 1.7, "HISS": 2.2, "r²SCAN": 0.47}}, {"charge": 0, "net_spin_μB": 0, "structure_in_HSE06": "One N lies on a 4-fold site of C, with 3 C at 1.50 Å and 1 Al at 1.77 Å. One Al lies on a 4-fold site of C, with 1 N at 1.77 Å and 3 C at 1.77 Å. Those two atoms are 1.77 Å apart.", "relaxation_energy_eV": {"HSE06": 0.22, "DD-r²SCAN": 0.23, "HISS": 0.31, "r²SCAN": 0.06}, "phonon_energy_meV": {"HSE06": 121, "DD-r²SCAN": 123, "HISS": 127, "r²SCAN": 125}, "Huang_Rhys_factor": {"HSE06": 1.8, "DD-r²SCAN": 1.9, "HISS": 2.4, "r²SCAN": 0.51}}], "electron_capture": {"reaction": "Al_C–N_C(+1) + e⁻ → Al_C–N_C(0)", "centre": "attractive", "energy_released_eV": {"HSE06": 5.26, "DD-r²SCAN": 5.43, "HISS": 5.85, "r²SCAN": 4.52}, "barrier_on_the_curves_eV": {"HSE06": "over 2.5", "DD-r²SCAN": "over 2.5", "HISS": "over 2.5", "r²SCAN": "over 2.5"}, "Marcus's_barrier_eV": {"HSE06": "over 2.5", "DD-r²SCAN": "over 2.5", "HISS": "over 2.5", "r²SCAN": "over 2.5"}, "emitted_light_eV": {"HSE06": 5.04, "DD-r²SCAN": 5.2, "HISS": 5.54}, "its_width_at_0_K_eV": {"HSE06": 0.39, "DD-r²SCAN": 0.41, "HISS": 0.47}, "doubts_on_the_cross_section": "In HSE06 the capture releases over three times its relaxation energy, where one vibration gives far too little, and other routes usually take over. An attractive centre often captures much faster through its hydrogen-like states.", "direct_multiphonon_cross_section_at_300_K_cm²": {"HSE06": "under 1e-24", "DD-r²SCAN": "under 1e-24", "HISS": "under 1e-24", "r²SCAN": "under 1e-24"}, "in_HSE06": {"coupling_eV_per_u½Å": 0.063, "coupling_taken_at": "Al_C–N_C(+1)", "Sommerfeld_factor_at_300_K": 17.0}}, "hole_capture": {"reaction": "Al_C–N_C(0) + h⁺ → Al_C–N_C(+1)", "centre": "neutral", "energy_released_eV": {"HSE06": 0.04, "DD-r²SCAN": 0.16, "HISS": 0.17, "r²SCAN": -0.16}, "barrier_rests_on_an_extended_curve_in": "DD-r²SCAN", "barrier_on_the_curves_eV": {"HSE06": 0.03, "DD-r²SCAN": 0.0, "HISS": 0.01}, "Marcus's_barrier_eV": {"HSE06": 0.03, "DD-r²SCAN": 0.0, "HISS": 0.01, "r²SCAN": 0.21}, "absorbed_light_that_frees_the_carrier_eV": {"HSE06": 0.26, "DD-r²SCAN": 0.39, "HISS": 0.48}, "direct_multiphonon_cross_section_at_300_K_cm²": {"HSE06": 8.3e-15, "DD-r²SCAN": 1.9e-14, "HISS": 1.9e-14, "r²SCAN": 5.8e-17}, "its_range_among_the_hybrids_in_decades": 0.4, "in_HSE06": {"coupling_eV_per_u½Å": 0.29, "coupling_taken_at": "Al_C–N_C(+1)", "Sommerfeld_factor_at_300_K": 1.0, "coefficient_at_300_K_cm³_per_s": 1.2e-07, "cross_section_cm²": {"150 K": 1.2e-14, "450 K": 6.6e-15}, "its_activation_energy_near_300_K_eV": -0.01}}, "agreement_between_methods": {"the_level_lies": {"in the gap's lower half": "HSE06, DD-r²SCAN and HISS", "outside the gap": "r²SCAN"}, "the_lower_barrier_on_the_curves_is": {"the hole's": "HSE06, DD-r²SCAN, HISS and r²SCAN"}, "the_electron's_capture_is": {"inverted": "HSE06, DD-r²SCAN, HISS and r²SCAN"}, "the_hole's_capture_is": {"not inverted": "HSE06, DD-r²SCAN, HISS and r²SCAN"}, "range_of_λ_among_the_hybrids_as_percent_of_its_mean": 37}, "atoms_in_HSE06": {"orbital_that_takes_the_carrier": "By Löwdin's projections at x = 0.5 and one k-point, which can make like atoms differ, it has 28% on C6 (mostly p), 8% on C5 (mostly p) and 7% on Al1 (mostly p), and 17% on the half of the atoms that is furthest from the defect.", "bonds_and_near_distances_that_change_most_Å_from_+1_to_0": ["C6–Al1 1.832 → 1.768", "C8–C11 1.553 → 1.520", "C9–C12 1.553 → 1.520", "C10–C13 1.550 → 1.523", "C10–C6 1.492 → 1.510", "C5–C7 1.518 → 1.500"], "columns": "atom | place at x = 0, in Å from the defect's middle | move to x = 1, in Å | moments at x = 0 and 1, in μB", "nearest_atoms": ["N1 | 0.50 0.50 -0.52 | 0.00 0.00 0.01 | 0.00 0.00", "Al1 | -0.50 -0.50 0.52 | -0.01 -0.01 0.00 | 0.08 0.00", "C1 | 1.31 -0.49 -1.31 | -0.01 0.00 0.01 | 0.00 0.00", "C2 | -0.49 1.31 -1.31 | 0.00 -0.01 0.01 | 0.00 0.00", "C3 | 1.30 1.30 0.49 | 0.00 0.00 0.00 | 0.00 0.00", "C4 | 0.51 -1.55 1.52 | 0.01 0.02 0.01 | 0.05 0.00", "C5 | -1.55 0.51 1.52 | 0.02 0.01 0.01 | 0.05 0.00", "C6 | -1.57 -1.57 -0.53 | 0.04 0.03 0.01 | 0.27 0.00", "C7 | -0.54 1.29 2.32 | 0.00 0.01 0.01 | 0.01 0.00", "C8 | -0.52 -2.32 -1.28 | -0.02 -0.01 -0.02 | 0.04 0.00", "C9 | -2.32 -0.52 -1.28 | -0.01 -0.02 -0.02 | 0.04 0.00", "C10 | -2.32 -2.32 0.51 | -0.01 -0.01 -0.02 | 0.03 0.00", "C11 | -1.41 -3.21 -2.18 | 0.01 0.00 -0.01 | 0.04 0.00", "C12 | -3.21 -1.41 -2.18 | 0.00 0.01 0.00 | 0.04 0.00", "C13 | -3.22 -3.22 -0.38 | 0.00 0.00 0.01 | 0.04 0.00"]}, "curves_in_HSE06": {"columns": "x | Q in u½Å | the cell's energy in eV above its own minimum, of Al_C–N_C(+1) | of Al_C–N_C(0). Brackets mark a point that the curve leaves out, as one charge's electrons are changing their state there or before it, and a dash one that wasn't obtained.", "points": ["-4.03 | -1.46 | 2.579 | 4.592", "-2.90 | -1.05 | 1.385 | 2.915", "-1.87 | -0.68 | 0.591 | 1.654", "-0.89 | -0.32 | 0.138 | 0.753", "0.00 | 0.00 | 0.000 | 0.219", "0.25 | 0.09 | 0.011 | 0.125", "0.50 | 0.18 | 0.044 | 0.056", "0.75 | 0.27 | 0.099 | 0.014", "1.00 | 0.36 | (0.169) | 0.000", "1.79 | 0.65 | (0.312) | 0.147", "2.58 | 0.93 | – | 0.613", "3.36 | 1.22 | – | 1.413", "4.16 | 1.51 | – | 2.614"]}, "host_crystal": {"primitive_cell_Å": ["0.0000 1.7799 -1.7799", "-1.7799 -1.7799 0.0000", "0.0000 1.7799 1.7799"], "supercell_matrix": [[-3, 0, 3], [-3, 0, -3], [-3, -6, -3]], "nearest_image_Å": 10.7, "means_over_directions_in_r²SCAN": {"optical_permittivity": 5.78, "static_permittivity": 5.78}, "masses_of_one_band_and_valley_in_HSE06": {"electron": {"density_of_states": 0.48, "harmonic_mean": 0.37}, "hole": {"density_of_states": 0.61, "harmonic_mean": 0.33}}}, "notes_on_the_results": {"notes_with_values_in_HSE06_unless_they_name_another_method": ["In HSE06 and DD-r²SCAN the carrier changes its orbital on the defect between the minima. The curves keep to one orbital, so barriers beyond that change are less sure.", "In r²SCAN Al_C–N_C(+1) has a partly filled level, so its values are less sure.", "In r²SCAN the level lies outside the gap, so one of the two charges would give up its carrier to a band.", "In r²SCAN part of the carrier's orbital lies far from the defect's middle, so its values may depend on the cell's size."]}, "run_times": ["HSE06 relaxation and search for lower electronic states in our DFT code, 3 runs (216 atoms): 25 to 51 s each on one H100.", "HSE06 in our DFT code: both charges' relaxations, the points of both curves, and the searches for lower electronic states (216 atoms): 231 s on one H100.", "HSE06 relaxation of the perfect supercell, and band edges in the primitive cell, in our DFT code (216 atoms): 11 s on one H200.", "HSE06 electron–phonon couplings with the band edges in our DFT code (216 atoms): 140 s on one H100.", "DD-r²SCAN in our DFT code: both charges' relaxations, the points of both curves, and the searches for lower electronic states (216 atoms): 309 s on one H100.", "DD-r²SCAN relaxation of the perfect supercell, and band edges in the primitive cell, in our DFT code (216 atoms): 16 s on one H200.", "HISS in our DFT code: both charges' relaxations, the points of both curves, and the searches for lower electronic states (216 atoms): 288 s on one H100.", "HISS relaxation of the perfect supercell, and band edges in the primitive cell, in our DFT code (216 atoms): 32 s on one H200.", "r²SCAN in our DFT code: both charges' relaxations, the points of both curves, and the searches for lower electronic states (216 atoms): 1,137 s on 32 vCPUs (AMD EPYC 9755).", "r²SCAN relaxation of the perfect supercell, and band edges in the primitive cell, in our DFT code (216 atoms): 22 s on 32 vCPUs (AMD EPYC)."]}